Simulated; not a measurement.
{"formula": "MoS2", "space_group": "P6_3/mmc", "property": "lattice thermal conductivity", "of": {"temperature_K": 300}, "method": {"name": "harmonic phonons by finite displacements in r²SCAN+rVV10", "program": "Our DFT code for the forces and phonopy 4.13 for the interpolation, with our own scripts for the force constants and sums", "known_error": "In our tests of r²SCAN, 11 of 136 crystals with a measured structure had an imaginary mode, and in 7 crystals whose lowest mode was at 20i to 73i cm⁻¹, VASP's lay within 9 cm⁻¹ of it."}, "notes": ["The remaining notes are on the crystal's structure and ground state.", "A crystal with this formula and space group has been made, but this one began from another, predicted structure, and needn't have the same arrangement of atoms.", "The gap in r²SCAN+rVV10 is typically 20 to 30% too narrow, by our tests."], "caution": "Some of these results are doubtful; see the notes after them.", "structure": {"cell": {"a": 3.171, "c": 13.567}, "sites": [["Mo", "2c", "1/3", "2/3", 0.25], ["S", "4e", 0, 0, 0.1353]], "relaxed_in": "r²SCAN+rVV10", "starting_structure": "a calculated one from the Alexandria database"}, "values": {"conductivity_W_per_m_K": null}, "ground_state": {"method": "r²SCAN+rVV10", "program": "our DFT code", "energy_above_hull_meV_per_atom": 24, "magnetic_order": "none"}, "notes_on_the_results": {"notes": ["No conductivity was calculated, since the Boltzmann equation needs every phonon to be real.", "There are imaginary modes at 2 of the 8 wavevectors that were calculated. The lowest calculated mode is 20i cm⁻¹ at Γ. It has 60% of its kinetic energy on Mo and 40% on S, and moves the atoms mostly perpendicular to c. So the crystal would probably distort at 0 K, unless zero-point motion prevents it. Heat can make such a structure stable, which harmonic phonons can't show.", "The remaining notes are on the crystal's structure and ground state.", "The crystal lies 24 meV per atom above another structure of this formula, a measured one (COD 1531960) in space group P6_3/mmc too but with its atoms arranged differently."]}, "run_times": {"this_property": ["Our DFT code, r²SCAN+rVV10 single point (6 atoms, 432 k-points): 10 s on 4 vCPUs (AMD EPYC).", "Our DFT code, r²SCAN+rVV10 single point, 21 runs: from 11 s (6 atoms, 432 k-points) to 69 s (36 atoms, 72 k-points) on 16 vCPUs (AMD EPYC), summing to 11 min.", "Our DFT code, r²SCAN DFPT permittivity and Born charges with their ground state (6 atoms, 162 k-points, further k-points of its own for the field's response): 18 s on 4 vCPUs (AMD EPYC).", "phonopy, phonon spectrum and thermal properties from given force constants (6 atoms): 2 s on 4 vCPUs (Intel Xeon).", "phonopy, phonon density of states from given force constants (6 atoms): 2 s on 4 vCPUs (Intel Xeon).", "Together these used 2.9 vCPU-hours."]}}